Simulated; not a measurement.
{"formula": "AgCu(SO4)2", "space_group": "R-3", "property": "band gap", "method": {"name": "HSE06, without phonons or spin–orbit coupling", "program": "dft", "known_error": "In our tests on nine magnetic oxides of copper, HSE06's gap was always wider than the measured one, by 1.4 eV on average."}, "notes": ["HSE06 can hold up moments and open a false gap in a compound of more than divalent copper that is really a metal.", "Coordinates of k are in the reciprocal axes of the conventional cell.", "The remaining notes are on the crystal's structure and ground state.", "r²SCAN binds monovalent Cu in oxides too weakly against divalent Cu and the metal, by about 0.1 eV for each Cu atom in our test against measurement. So it makes Cu₂O unstable against CuO and Cu, though the real one is stable.", "r²SCAN can choose the wrong magnetic order, or give one to a crystal that really has none."], "caution": "The crystal's structure or ground state is in some doubt; see the notes after the results.", "structure": {"cell": {"a": 4.656, "c": 21.905}, "sites": [["Ag", "3a", 0, 0, 0], ["Cu", "3b", 0, 0, 0.5], ["S", "6c", 0, 0, 0.2435], ["O", "6c", 0, 0, 0.3103], ["O", "18f", 0.0159, 0.3099, 0.2216]], "relaxed_in": "r²SCAN", "starting_structure": "a calculated one from the Alexandria database"}, "values": {"band_gap_eV": 1.39, "gap_type": "direct", "valence_top_at": "zone-boundary point k = (0.5, 0, 0.5)", "conduction_bottom_at": "zone-boundary point k = (0.5, 0, 0.5)", "least_direct_gap_eV": 1.39}, "ground_state": {"method": "r²SCAN", "program": "dft", "energy_above_hull_meV_per_atom": 41, "band_gap_eV": 0.49, "magnetic_order": "ferromagnetic", "kind_of_order_is_decided_in_this_method": false}, "notes_on_the_results": {"notes": ["Both edges belong to the minority spin.", "The valence bands are as high at the zone-boundary point k = (0, 0, 1.5), to within 0.01 eV.", "The remaining notes are on the crystal's structure and ground state.", "The magnetic order is undecided, since the lowest states are too close to rank with confidence.", "The gap depends on the order: in r²SCAN and on the same k-points, another state, with opposed spins and no net moment, has a gap that is 0.13 eV wider."]}, "run_times": {"this_property": ["HSE06 single point with band energies (12 atoms, 49 k-points, bands at 5 k-points, spin-polarised): 30 s on 16 vCPUs (AMD EPYC)."]}}